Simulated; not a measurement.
{"formula": "SbAs3Te6", "space_group": "P2_1/m", "property": "point defect", "of": {"defect": "Te vacancy", "site": ["Te", "2e", 0.5699, 0.25, 0.8961]}, "method": {"name": "r²SCAN+rVV10 supercell at one k-point, searched from several starting structures in PBEsol, corrected for its size, and set against HSE06's band edges", "program": "VASP 6.6.1, with our DFT code for the band edges and the permittivity, and pydefect 0.10.1 for the correction", "known_error": "Seven anion vacancies' levels were 0.6 eV from measured ones on average; formation energies were 0.5 eV off for Schottky and Frenkel pairs, nearly all in halides, and a like calculation of neutral oxygen vacancies was 0.8 eV off."}, "notes": ["The remaining notes are on the crystal's structure and ground state.", "Without spin–orbit coupling, a narrow gap in r²SCAN+rVV10 of a compound of Sb, Te, Hg or Tl can be too wide as well as too narrow."], "caution": "Some of these results are doubtful; see the notes after them.", "values": {"host_band_gap_eV": 0.67, "stable_charges": [2, 0], "further_charges_may_be_stable": true, "transition_levels": [{"charges": "+2/0", "above_valence_band_eV": 0.47, "below_conduction_band_eV": 0.19}], "formation_energy_with_fermi_level_at_valence_band_top_eV": {"+2": 0.61, "0": 1.56}, "formation_energy_with_fermi_level_in_mid_gap_eV": 1.28, "growth_for_these_energies": {"favours_the_defect": "most", "chemical_potentials_from_elements_at_0_K_eV": {"Te": -0.01}, "in_equilibrium_with": ["the phases into which the crystal would decompose, in its place", "elemental As", "solid As₂Te₃ from the Materials Project"]}, "opposite_growth": {"chemical_potentials_from_elements_at_0_K_eV": {"Te": 0.0}, "in_equilibrium_with": ["the phases into which the crystal would decompose, in its place", "elemental Te"], "adds_to_formation_energy_eV": 0.01}}, "structure": {"cell": {"a": 12.136, "b": 4.08, "c": 13.205, "beta": 106.78}, "sites": [["Sb", "2e", 0.1647, 0.25, 0.4679], ["As", "2e", 0.363, 0.25, 0.9466], ["As", "2e", 0.583, 0.25, 0.6301], ["As", "2e", 0.9167, 0.25, 0.1557], ["Te", "2e", -0.0016, 0.25, 0.6368], ["Te", "2e", 0.1361, 0.25, 0.9863], ["Te", "2e", 0.2552, 0.25, 0.2878], ["Te", "2e", 0.5699, 0.25, 0.8961], ["Te", "2e", 0.612, 0.25, 0.4407], ["Te", "2e", 0.7276, 0.25, 0.214]], "relaxed_in": "r²SCAN+rVV10", "starting_structure": "a calculated one from the Alexandria database"}, "ground_state": {"method": "r²SCAN+rVV10", "program": "our DFT code", "energy_above_hull_meV_per_atom": 31, "magnetic_order": "none"}, "notes_on_the_results": {"notes": ["Charges from +2 to 0 were calculated, in a supercell of 60 atoms whose images lie 12.1 Å apart. There, at one mean-value k-point, away from Γ, VASP relaxed nine defect structures with PBEsol, and then, with r²SCAN+rVV10, the best at each charge that the defect held. A relaxation stops, often at its first step in the second functional, once it is predicted to gain under 4 meV more in the first or 8 meV in the second, and that gain is counted. One that runs out of steps may have up to 50 meV left. The size correction (after Kumagai and Oba) uses a static permittivity taken as 21 to 113 by axis. In our DFT code's perturbation theory with r²SCAN a polar vibration is too near zero in frequency to fix the permittivity, and that vibration is taken as real and very soft. Of three sites it is on the one that is lowest at a charge of +2, by 0.03 and 0.03 eV in PBEsol. Its other charges were started only there, and on another site its levels may differ. Of the six sites that Te has, only three were calculated.", "Aligned by the mean electrostatic potential, HSE06's valence-band top lies 0.13 eV below r²SCAN+rVV10's, and its conduction-band bottom 0.11 eV above r²SCAN+rVV10's, whose gap is 0.43 eV with the supercell's settings. These values leave out spin–orbit coupling, which narrows the ground state's gap by 0.07 eV. Unless it is said below, a deep level stays put while those edges move, so its depth changes by that edge's shift.", "The level (+2/0) takes more than one electron at once (negative U), and there the charge +1 lies 0.19 eV higher by a hydrogen-like estimate.", "At a charge of +2, its 3 nearest As (at first 2.78 to 2.86 Å away) move about 0.15 Å outwards. At a charge of 0, its 3 nearest As (at first 2.78 to 2.86 Å away) move by under 0.05 Å on average.", "These energies put the crystal 31 meV per atom above its competing phases of other formulas, so it is taken as level with them, which narrows the chemical potentials' range or fixes them.", "No run was made at a negative charge, since the search stops where PBEsol shows no level of the defect's own for more electrons, so such a state isn't ruled out.", "The remaining notes are on the crystal's structure and ground state.", "The ground state's band edges weren't searched for again with spin–orbit coupling, so its gap with that may be too wide."]}, "run_times": {"this_property": ["Our DFT code, r²SCAN single point, 2 runs (20 atoms): 11 s (18 k-points) and 24 s (60 k-points) on 4 vCPUs.", "Our DFT code, r²SCAN single point with band energies, 5 runs (20 atoms): from 20 s (36 k-points, bands at 4 k-points) to 2.5 min (42 k-points, bands at 81 k-points) on 4 vCPUs, summing to 4.7 min.", "Our DFT code, HSE06 single point with band energies (20 atoms, 30 k-points, bands at 8 k-points): 8.1 min on 32 vCPUs (AMD EPYC).", "Our DFT code, r²SCAN DFPT Γ-point phonons, permittivity and Born charges with their ground state (20 atoms, 60 k-points, 144-point k-mesh for the density and further k-points of its own for the field's response): 5.2 min on 16 vCPUs (AMD EPYC).", "pydefect, finite-size charge corrections, 7 runs: 2 to 3 s each on 4 vCPUs (AMD EPYC), summing to 20 s.", "Its runs, timed or not, include those on the perfect crystal, and any on an element, but not those behind its hull of competing phases."]}}